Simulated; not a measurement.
{"formula": "TeO2", "space_group": "P4_12_12", "property": "surface energy and band edges", "of": {"face": "(0 0 1)", "termination": "O, with Te at 1.42 Å beneath it as cut"}, "method": {"name": "r²SCAN on a slab, with HSE06 for the band edges that are marked so", "program": "dft", "known_error": "In our tests on ten faces, ionisation energies were on average 0.4 eV off in HSE06 and 0.8 in r²SCAN, and up to 1.1 and 1.7 too low (MgO), and seven faces' affinities 0.3 and 0.4 eV off on average, and up to 0.9 and 1.2; the surface energy is untested."}, "notes": ["The cut isn't flat, but goes round some atoms.", "The cut breaks 8.5 Te–O (2.13 Å) bonds per nm², for the two new faces together.", "The slab is bare and stoichiometric. A learned potential (PET-OMat) chose its cut and starting positions, from which r²SCAN relaxed it, with its middle held. A reconstruction may have been missed.", "The values leave out spin–orbit coupling.", "The remaining notes are on the crystal's structure and ground state.", "The gap in r²SCAN is typically 20 to 30% too narrow, by our tests."], "caution": "Some of these results are doubtful; see the notes after them.", "structure": {"cell": {"a": 4.845, "c": 7.7}, "sites": [["Te", "4a", 0.0299, 0.0299, 0], ["O", "8b", 0.1392, 0.2618, 0.1841]], "relaxed_in": "r²SCAN", "starting_structure": "a measured one from the Crystallography Open Database", "slab": {"atoms": 36, "thickness_A": 23.1, "surface_cell": {"a": 4.85, "b": 4.85, "gamma": 90.0}}}, "values": {"surface_energy_J_per_m2": 0.6, "ionisation_energy_eV": 6.19, "electron_affinity_eV": 2.76, "ionisation_energy_hse06_eV": 6.67, "electron_affinity_hse06_eV": 2.51, "gap_at_face_eV": 3.43, "tensile_surface_stress_averaged_over_directions_N_per_m": -0.2, "outer_atoms_move_out_from_slab_middle_A": {"O": -0.98}}, "ground_state": {"method": "r²SCAN", "program": "dft", "energy_above_hull_meV_per_atom": 0, "magnetic_order": "none"}, "notes_on_the_results": {"notes": ["Relaxing moves O atoms by up to 1.9 Å, so the values are of a face that has rearranged, and may no longer end as it was cut."]}, "run_times": {"this_property": ["The learned potential PET-OMat, first guess at the structure, which DFT may not use (12 atoms): 11 s on 4 vCPUs (AMD EPYC).", "The learned potential PET-OMat, screening and relaxations of candidate slabs, 3 runs (at most 128 atoms): from 53 s (1 face) to 7.4 min (14 faces) on 16 vCPUs (AMD EPYC), summing to 9.6 min.", "r²SCAN relaxation in a fixed cell, 6 runs (cell with vacuum): from 85 s (36 atoms, 16 k-points, 9 steps) to 9.1 min (60 atoms, 12 k-points, 8 steps) on 16 vCPUs, summing to 29 min.", "r²SCAN single point, 5 runs (cell with vacuum): from 12 s (36 atoms, 15 k-points) to 81 s (60 atoms, 15 k-points) on 16 vCPUs, summing to 3.9 min.", "r²SCAN single point, 7 runs: from 3 s (12 atoms, 75 k-points) to 23 s (36 atoms, 6 k-points, cell with vacuum) on 4 vCPUs (AMD EPYC), summing to 87 s.", "r²SCAN single point with band energies, 3 runs (cell with vacuum): from 42 s (36 atoms, 25 k-points, bands at 28 k-points) to 3.5 min (60 atoms, 15 k-points, bands at 18 k-points) on 16 vCPUs, summing to 6.0 min.", "r²SCAN single point with band energies, 2 runs (12 atoms, bands at 1 k-point): 3 s (32 k-points) and 4 s (75 k-points) on 4 vCPUs (AMD EPYC).", "HSE06 single point with band energies (12 atoms, 32 k-points, bands at 2 k-points): 29 s on 16 vCPUs (AMD EPYC).", "HSE06 single point, 3 runs (cell with vacuum): from 2.0 min (24 atoms, 9 k-points) to 5.1 min (36 atoms, 6 k-points) on 16 vCPUs, summing to 11 min.", "Together these used 16 vCPU-hours.", "These runs were for 3 cuts of its faces together."]}}